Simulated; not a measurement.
{"formula": "Li2Ga2GeS6", "space_group": "Fdd2", "property": "band gap", "method": {"name": "HSE06, without phonons or spin–orbit coupling, but for the values that name the coupling", "program": "dft", "known_error": "In our tests on 150 semiconductors to which it gave 1 to 4 eV, HSE06 missed the measured gap by 0.3 eV on average, and was up to about 1 eV too narrow in ionic ones."}, "notes": ["HSE06's band edges were sought on its k-mesh, at points where the ground state's bands lie at or near their edges, and where its own levels pointed to a narrower gap. So a place that symmetry doesn't fix is usually taken from those bands, and is only rough.", "Coordinates of k are in the reciprocal axes of the conventional cell."], "values": {"band_gap_eV": 3.74, "gap_type": "indirect", "valence_top_at": "Γ", "conduction_bottom_at": "near k = (0, 0, 0.42)", "least_direct_gap_eV": 3.79, "least_direct_gap_at": "Γ", "band_gap_with_spin_orbit_eV": 3.74}, "measured": ["Measured: band gap 3.36 eV (orthorhombic, approximate value).", "Measured: band gap 3.65 eV.", "Measured: band gap 3.72 eV (orthorhombic, 80 K)."], "structure": {"cell": {"a": 12.245, "b": 22.861, "c": 6.861}, "sites": [["Li", "16b", 0.0824, 0.2035, 0], ["Ga", "16b", 0.1108, 0.1161, 0.5563], ["Ge", "8a", 0, 0, 0.2645], ["S", "16b", 0.0574, 0.427, 0.5796], ["S", "16b", 0.067, 0.3685, 0.1062], ["S", "16b", 0.1022, 0.2735, 0.692]], "relaxed_in": "r²SCAN", "starting_structure": "a calculated one from the Materials Project"}, "ground_state": {"method": "r²SCAN", "program": "dft", "energy_above_hull_meV_per_atom": 33, "band_gap_eV": 3.01, "magnetic_order": "none"}, "notes_on_the_results": {"notes": ["Spin–orbit coupling doesn't change the gap in r²SCAN on this structure, and so is taken not to change HSE06's."]}, "run_times": {"this_property": ["HSE06 single point with band energies (22 atoms, 12 k-points, bands at 5 k-points): 51 s on 16 vCPUs (AMD EPYC).", "r²SCAN+SOC single point with band energies (22 atoms, 20 k-points, with a search for the band edges over many further k-points): 97 s on 16 vCPUs (AMD EPYC).", "Together these used 39 vCPU-minutes.", "Of these, the runs added for a study of the band edges with spin–orbit coupling (methods run: r²SCAN+SOC) used 26 vCPU-minutes.", "A calculation may also rest on runs that weren't added for it."]}}